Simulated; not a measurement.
{"subject": "Segregation of O as an interstitial to the coincidence interface of RuAl(110) with Ti-terminated TiN(111)", "series": ["Guests as interstitials at the coincidence interface of RuAl(110) with Ti-terminated TiN(111), in which the guest changes", "O as an interstitial at the interfaces of RuAl (CsCl type), in which the other material or the faces that meet changes"], "method": "Plane-wave PAW r²SCAN, at a cutoff of 540 eV, with no spin–orbit coupling, zero-point energy or entropy. The periodic cell has 303 sites and one guest for every 1.64 nm² of the interface, 8.9 Å from its images. Its size is fixed, and its second interface, whose atoms are held, is 12.9 Å away across the RuAl. The learned potential PET-MAD proposed forms at the interface from 66 starts. r²SCAN relaxed 6 of those forms, mostly the likeliest to be lowest. The perfect crystal, in a cell of 128 sites, was searched likewise. Throughout, the perfect crystal included, the guest is an added atom. It may prefer another sort of site, which isn't compared here. A guest beside a vacancy wasn't tried, and a large one may lie lower there. Nor was it tried on the sites of the TiN or inside that, where it may lie lower. Relaxations ran to 0.015 eV/Å, looser than the program's default, on 3 k-points with a Gaussian smearing of 0.25 eV. Each energy is a single point on 17 k-points, at a smearing of 0.15 eV, with a search for lower electronic states, extrapolated to no smearing. In those the program solves a few k-points and interpolates to the rest, which isn't its default, and the search's trials take a coarser mesh. The other cells' meshes are about as dense. The other methods are such single points on r²SCAN's lowest structures, scaled to their own volume of RuAl: PBEsol (510 eV, lengths × 0.9975) and RPBE (510 eV, lengths × 1.0131). Neighbours are an element's atoms up to 1.25 times as far as its nearest. A segregation energy is a form's energy less that of the guest's lowest form in the perfect crystal, so a negative one means that the interface binds it. Whether the guest would dissolve or precipitate isn't tested.", "known_errors": "In our tests on 6 cases at interfaces, twice the area moved the lowest segregation energy by 0.04 eV on average (8% of the mean size, and at most 0.11 eV), and the change in the work of separation by 0.07 eV on average (8% of the mean size, and at most 0.18 eV). Harder searches on other potentials found a form over 0.05 eV lower, in the bulk or at the interface, in none of 20 random cases, and on the faces in 4 of 20. None of those tests had a compound wire or SiO2. An added guest in a conducting compound has many forms. ", "lab_check": "Too few measurements could be compared to pass or fail our segregation energies at interfaces. Against the only one, a loosely measured enthalpy at Al's interface with Al₂O₃, r²SCAN bound the guest too weakly, by 57% of the measured size.", "clean_interface": {"method": "r²SCAN", "surface_cells_of_wire_and_partner": [13, 21], "angle_between_their_shortest_lattice_vectors_deg": 11.3, "wire_strain_percent": 0, "partner_principal_strains_percent": [1.7, -1.2], "wire_thickness_A": 12.9, "partner_thickness_A": 9.5, "wire_atoms_in_a_full_layer": 26, "wire_atoms_added_at_the_interface": 0, "wires_outer_layers": [{"atoms": 26, "spacing_from_the_partners_first_layer_A": 2.29}], "pairs_across_the_interface": {"Al-N": {"shortest_A": 3.57}, "Al-Ti": {"shortest_A": 2.63, "within_3.37_A": {"pairs_per_nm2": 20.8, "mean_A": 2.97}}, "Ru-N": {"shortest_A": 3.34}, "Ru-Ti": {"shortest_A": 2.37, "within_3.67_A": {"pairs_per_nm2": 28.1, "mean_A": 2.94}}}, "work_of_separation_J_m2": 4.7, "work_of_parting_one_layer_within_the_wire_J_m2": 4.18, "found_by": "learned potentials' searches over translations and the number of the wire's formula units, with the lowest forms relaxed in r²SCAN. The orientation and termination were chosen, and the interface was kept sharp."}, "in_the_perfect_crystal": [{"form": "interstitial", "r²SCAN": {"nearest_site_of_the_clean_cell_A": 1.49, "guest_to_neighbours_A": {"Al": [1.81, 1.81], "Ru": [2.15, 2.15, 2.15, 2.15]}, "guest_Voronoi_volume_A3": 8.4, "largest_move_of_the_host_A": 0.32, "guest_Bader_charge_e": -1.45}}], "at_the_interface": [{"form": "interstitial, on the plane", "such_places_per_nm2": 0.61, "r²SCAN": {"nearest_site_of_the_clean_cell_A": 1.84, "guest_to_neighbours_A": {"Al": [1.87], "Ti": [1.99, 2.03, 2.05], "Ru": [2.13]}, "guest_Voronoi_volume_A3": 9.5, "largest_move_of_the_host_A": 0.25, "guest_Bader_charge_e": -1.47, "segregation_energy_eV": -2.33}}, {"form": "interstitial, 0.2 Å from the plane, towards the TiN", "such_places_per_nm2": 0.61, "r²SCAN": {"nearest_site_of_the_clean_cell_A": 1.86, "guest_to_neighbours_A": {"Al": [1.88], "Ti": [1.98, 2.02, 2.02], "Ru": [2.1]}, "guest_Voronoi_volume_A3": 9.5, "largest_move_of_the_host_A": 0.18, "guest_Bader_charge_e": -1.45, "segregation_energy_eV": -2.33}}, {"form": "interstitial, 0.2 Å from the plane, towards the TiN", "such_places_per_nm2": 0.61, "r²SCAN": {"nearest_site_of_the_clean_cell_A": 1.8, "guest_to_neighbours_A": {"Ti": [1.98, 1.99, 2.04], "Al": [2.0], "Ru": [2.06], "N": [2.69, 2.75, 2.76]}, "guest_Voronoi_volume_A3": 9.1, "largest_move_of_the_host_A": 0.27, "guest_Bader_charge_e": -1.44, "segregation_energy_eV": -2.14}}, {"form": "interstitial, on the plane", "such_places_per_nm2": 0.61, "r²SCAN": {"nearest_site_of_the_clean_cell_A": 1.87, "guest_to_neighbours_A": {"Al": [1.94], "Ti": [1.98, 2.04, 2.1], "Ru": [2.15]}, "guest_Voronoi_volume_A3": 9.2, "largest_move_of_the_host_A": 0.14, "guest_Bader_charge_e": -1.47, "segregation_energy_eV": -2.12}}, {"form": "interstitial, on the plane", "such_places_per_nm2": 0.61, "r²SCAN": {"nearest_site_of_the_clean_cell_A": 1.7, "guest_to_neighbours_A": {"Al": [1.89], "Ti": [2.03, 2.1, 2.14], "Ru": [2.08, 2.23]}, "guest_Voronoi_volume_A3": 9.0, "largest_move_of_the_host_A": 0.19, "guest_Bader_charge_e": -1.45, "segregation_energy_eV": -2.1}}, {"form": "interstitial, on the plane", "such_places_per_nm2": 0.61, "r²SCAN": {"nearest_site_of_the_clean_cell_A": 1.95, "guest_to_neighbours_A": {"Al": [2.01, 2.36], "Ti": [2.04, 2.07, 2.09], "Ru": [2.18]}, "guest_Voronoi_volume_A3": 9.8, "largest_move_of_the_host_A": 0.17, "guest_Bader_charge_e": -1.48, "segregation_energy_eV": -1.89}}], "lowest_form": {"segregation_energy_eV": {"r²SCAN": -2.33, "PBEsol": -2.33, "RPBE": -2.27}, "agreement": "The methods agree on the sign. In r²SCAN, PBEsol and RPBE the interface binds the guest. They span 0.06 eV, or 3% of the largest."}, "cohesion": {"method": "The cell is parted between its two materials by 13 Å of vacuum, with a dipole correction, and relaxed. The change in the work of separation is the guest's energy on the faces less that in its lowest form at the interface (Rice and Wang's measure), so a positive one strengthens it and a negative one embrittles it. This is ideal brittle parting, with no plasticity, and it matters only as far as the guest gathers there. r²SCAN relaxed 4 of the potential's forms on the faces. The two materials stay joined at the cell's second interface.", "lab_check": "This sort missed its lab check, of the sign of a guest's effect on adhesion. With the guest in the lowest form that counted on either face, r²SCAN (in some cases r²SCAN+rVV10) had the right sign in 12 of 13 cases where it lowers a measured adhesion, and in 6 of 11 where it raises one (3 of 11 before we found values on oxides' faces unsound, and stopped counting them). With the guest kept on the wire's face those were 9 of 13 and 9 of 11. Most of the measurements are loose, and a bare face can be far more reactive than a real one.", "doubts": ["Some of these results are doubtful; see the notes after them."], "with_the_guest_on_the_face_of_the_wire": {"form": "added, 1.1 Å beyond the outermost plane of the face of RuAl", "r²SCAN": {"guest_to_neighbours_A": {"Al": [1.79], "Ru": [2.01, 2.01]}, "largest_move_of_the_host_A": 0.2, "guest_Bader_charge_e": -1.22, "change_in_work_function_eV": 0.06, "segregation_energy_eV": -2.24}, "change_in_work_of_separation_eV_per_guest": {"r²SCAN": 0.09, "PBEsol": -0.08, "RPBE": -0.19}, "at_this_coverage": {"r²SCAN": {"J_m2": 0.01, "percent_of_the_clean_work": 0.2}}, "agreement": "The methods disagree on the sign. In PBEsol and RPBE it lowers the work of this parting, which isn't the easiest. In r²SCAN it raises the work of this parting, which isn't the easiest. They span 0.28 eV, or 147% of the largest."}, "with_the_guest_on_the_face_of_the_other_material": {"form": "added, 1.1 Å beyond the outermost plane of the face of TiN", "r²SCAN": {"guest_to_neighbours_A": {"Ti": [1.97, 1.97, 1.97]}, "largest_move_of_the_host_A": 0.11, "guest_Bader_charge_e": -1.28, "change_in_work_function_eV": -0.01, "segregation_energy_eV": -4.65}, "change_in_work_of_separation_eV_per_guest": {"r²SCAN": -2.32, "PBEsol": -2.37, "RPBE": -2.47}, "at_this_coverage": {"r²SCAN": {"J_m2": -0.23, "percent_of_the_clean_work": -4.8}}, "agreement": "The methods agree on the sign. In r²SCAN, PBEsol and RPBE it lowers the work of separation of the interface. They span 0.15 eV, or 6% of the largest."}, "notes_on_the_results": {"doubts": ["In r²SCAN, PBEsol and RPBE, on the faces, the cell without the guest is magnetic, and the guest can change its moments.", "The clean RuAl parts more easily within itself, so this isn't where the joint would break, and its own atoms may also gain by staying on the other face."]}}, "structure": {"about": "The lowest form at the interface, relaxed in r²SCAN, in Å, from the guest outwards. The interface is normal to z.", "cell": [[-2.983, 8.436, 0.0], [-17.896, -4.218, 0.0], [0.049, 0.296, 22.402]], "atoms": "O 0.00 0.00 0.00; Al 0.65 -0.85 -1.53; Ti -0.30 -1.70 0.99; Ti 1.70 0.58 0.95; Ti -1.42 1.14 0.94; Ru -0.70 1.43 -1.41; N 0.34 1.70 2.11; N -1.66 -0.51 2.13; N 1.38 -1.13 2.14; Al -2.29 -0.92 -1.48; Ru 2.20 1.55 -1.21; Ti 0.01 0.03 3.33; Ru -0.88 -3.00 -1.13; Ti 0.72 3.39 0.98; Ru -0.85 -0.80 -3.48; Ti -3.38 -1.03 1.06; Ti 2.76 -2.25 0.97; Ru 2.00 -2.95 -1.21; Al 3.47 -0.69 -1.40; Al 0.68 1.33 -3.53; Al 0.61 3.52 -1.66; Ru -3.62 1.19 -1.19; N -0.64 -3.32 2.20; N -2.67 2.33 2.14; Ru 2.12 -0.77 -3.48; N 3.38 1.09 2.14; Al -2.33 3.35 -1.57; Al -2.31 1.29 -3.48; Ti -1.95 -2.17 3.37; Ti -0.98 2.84 3.33; Ti 1.05 -2.80 3.35; Ti 2.03 2.24 3.34; Ti -2.98 0.64 3.35; Ti -2.33 -3.76 1.02; Ti 3.02 -0.57 3.35; Al 0.62 -2.92 -3.47; Ti 3.73 2.71 1.01; Ti -2.32 4.03 1.02; Ti -4.36 1.77 1.00; Ti 4.72 -0.04 0.98; N -0.30 -1.65 4.59; N -1.30 1.16 4.58; N 1.69 0.57 4.57; Ru -3.79 -3.06 -1.13; Ru -0.87 3.43 -3.59; N 2.39 3.91 2.10; N -3.65 -2.69 2.22; N 2.36 -3.92 2.12; Al -2.32 -2.95 -3.39; N -4.68 0.11 2.17; Al 3.62 1.37 -3.43; N 4.40 -1.72 2.17; Ru -3.82 -0.85 -3.46; Al 3.52 3.63 -1.51; Ru 5.08 1.46 -1.09; Ru 2.12 3.49 -3.57; Al -5.18 -0.92 -1.36; Al 0.64 -0.79 -5.62; N 0.69 3.37 4.57; Ru 4.87 -2.79 -1.24; Al 3.56 -2.85 -3.50; N 2.68 -2.25 4.57; N -3.29 -1.04 4.62; Ru -0.85 1.30 -5.60; Ti 0.37 1.71 5.80; Ti 1.34 -1.10 5.82; Ti -1.63 -0.51 5.85; Al -2.34 -0.81 -5.60; Ru 2.14 1.33 -5.58; Ru 5.07 -0.74 -3.42; Ru -3.84 3.38 -3.49; Ti -4.96 -1.55 3.40; Ti 4.03 -3.41 3.31; Ti -3.97 3.45 3.35; Ti 5.01 1.63 3.36; Ti -5.31 -3.18 0.98; Ru -0.85 -2.92 -5.55; Al -5.26 3.27 -1.40; Al -5.29 1.26 -3.37; N -2.30 -3.85 4.62; Ti -6.38 -0.43 1.04; N -2.29 3.97 4.59; Ti 5.77 -2.83 0.96; N 3.67 2.78 4.60; N -4.29 1.77 4.62; N 4.67 -0.03 4.60; Al 6.45 -0.70 -1.35; Ru 2.12 -2.90 -5.59; N 5.35 3.31 2.16; Al 0.64 3.43 -5.68; Al 3.62 -0.78 -5.59; N 6.35 0.49 2.18; N -5.65 2.95 2.17; Ti -0.63 -3.34 5.86; Ti -2.62 2.30 5.82; Ti -3.97 -4.35 3.38; Ti 3.34 1.12 5.83; Ru -3.83 1.29 -5.54; Ti 4.02 4.45 3.35; Ru -6.71 1.21 -1.08; Al -5.30 -2.95 -3.34; Ti -5.95 1.25 3.38; Ti 6.01 -1.17 3.39; Al -2.36 3.42 -5.65; N 0.04 0.03 7.02; Ru 5.09 3.49 -3.42; Ti 6.66 2.11 1.01; Ru -3.82 -5.06 -3.40; Ru -3.82 -2.92 -5.49; N -6.63 -2.09 2.23; Ti -3.60 -2.72 5.87; Ti 2.32 3.93 5.84; Ti 2.35 -3.92 5.85; Ti 4.30 -1.71 5.81; Ti -4.60 0.09 5.88; Al -5.34 -5.04 -1.37; Ru -6.80 -2.94 -1.12; Al 6.57 1.37 -3.34; Al 3.64 3.44 -5.61; Ru 4.94 5.64 -1.15; Al 6.57 3.56 -1.35; N -0.95 2.84 7.00; N 2.96 -0.57 6.99; Ru -6.79 -0.82 -3.37; Ru 5.11 1.33 -5.51; N 2.01 2.26 7.01; N 1.01 -2.80 7.04; N -1.93 -2.21 7.06; N -2.90 0.63 7.06; Ti 5.75 5.01 1.04; Ti -7.27 2.38 1.02; Al -5.32 -0.81 -5.53; N -5.29 -3.23 4.65; N -5.61 -4.89 2.18; Ru -0.85 -0.79 -7.72; N 5.66 -2.85 4.59; N -6.28 -0.42 4.65; Ti 7.73 -0.64 1.08; Al 0.65 1.30 -7.70; Al -2.35 -5.03 -5.57; Al 6.55 -2.82 -3.42; N -7.62 0.72 2.21; N 7.38 -2.31 2.21; Ru 2.14 -0.81 -7.73; Ru 5.11 -2.89 -5.57; Al -2.35 1.31 -7.67; Al 0.64 -2.91 -7.69; Ru 8.05 1.40 -1.10; Ti -1.21 1.18 8.19; Ti 1.69 0.60 8.18; Ti -0.32 -1.64 8.21; Al -8.25 -0.82 -1.33; N 6.66 2.19 4.64; Al -2.34 -2.90 -7.63; Ru -0.85 3.41 -7.74; Al 3.64 1.29 -7.66; Ti 5.30 3.34 5.87; Ti -6.94 -3.77 3.38; Ru -3.84 -0.79 -7.66; Ti -5.63 2.90 5.86; Ti 6.30 0.52 5.88; Al 6.59 -0.78 -5.53; Ti 6.98 3.85 3.40; Ti -7.95 -0.96 3.43; Ru 2.15 3.40 -7.73; N -3.93 3.43 7.01; Ti 7.99 1.04 3.39; Ti -8.28 -2.64 0.98; N 3.97 -3.38 7.04; Ru 8.05 -0.75 -3.39; N -4.90 -1.60 7.09; N 4.97 1.66 7.07; Ru -6.82 1.30 -5.47; N 5.66 5.00 4.64; Ti 2.61 -2.22 8.17; Ti -3.23 -1.03 8.23; Ti 0.69 3.40 8.24; N -7.28 2.38 4.64; N 7.64 -0.62 4.64; Al 3.64 -2.93 -7.69; N 8.30 2.71 2.22; Al -8.30 1.30 -3.32; Ti -6.60 -2.10 5.90; Ti -7.21 -5.46 1.06; Ru -6.84 -5.01 -3.38; Al -5.32 -5.03 -5.50; Ru -6.81 -2.91 -5.44; N -3.95 -4.40 7.05; Al 6.57 5.58 -3.33; N 5.92 -1.16 7.02; N 3.96 4.49 7.06; Al 6.60 3.43 -5.51; Ru 5.12 -0.83 -7.68; Ru -3.85 3.43 -7.71; N -5.91 1.24 7.11; Ti -9.27 0.15 1.05; Ru 5.11 5.55 -5.49; Ti -4.20 1.77 8.17; Ti 4.57 -0.04 8.20; Al -5.34 1.31 -7.61; Ti -2.27 -3.94 8.22; Ru 8.09 3.45 -3.36; Al -8.32 -2.89 -3.32; Ti -2.27 3.93 8.25; Ti 3.65 2.86 8.22; N 7.36 5.54 2.24; Ti -5.63 -4.91 5.90; N 9.33 -0.09 2.20; Al 9.48 -0.73 -1.35; Ti 7.30 -2.30 5.85; Ti -7.58 0.71 5.93; Al -5.31 -2.90 -7.54; Ti -8.92 1.85 3.42; Ti 9.00 -1.76 3.42; Ru 5.13 3.39 -7.67; Ru 8.08 1.32 -5.45; N -8.26 -2.63 4.66; Ru -3.83 -5.01 -7.64; Al 0.64 -0.81 -9.86; Ru -0.87 1.31 -9.81; Ru -9.82 1.39 -1.07; Al -8.31 -0.80 -5.48; Al 6.60 1.29 -7.56; Al -2.38 -0.76 -9.82; Ru 2.15 1.26 -9.82; N -7.27 -5.44 4.66; Ru -0.87 -2.88 -9.79; Ru -6.82 -0.80 -7.60; Ti 5.57 -2.83 8.15; Ti -5.25 -3.31 8.20; Ti -6.16 -0.43 8.28; Ru -0.89 -0.45 10.31; N -9.26 0.18 4.67; Al 0.67 3.38 -9.85; Ru 2.16 -2.94 -9.80; Al 6.63 -2.93 -7.64; Al 3.67 -0.87 -9.84; Ti 8.30 2.73 5.90; Ru 2.22 -0.63 10.30; Ru -3.87 1.35 -9.76; N -6.95 -3.78 7.10; N 6.96 3.88 7.10; N -7.90 -0.97 7.12; Al -2.36 3.43 -9.84; Al 0.65 1.58 10.56; N 7.94 1.05 7.13; Ti 6.60 2.25 8.22; Ru -3.85 -2.87 -9.71; Ti 7.31 5.53 5.90; Al 0.72 -2.63 10.60; Al -2.42 1.69 10.58; Ti 9.27 -0.07 5.92; Al 3.67 3.35 -9.83; Ru -0.80 3.71 10.35; Al 9.58 -0.79 -5.49; Ru 5.15 1.23 -9.74; Al -5.37 -0.76 -9.73; Ru -3.97 -0.40 10.41; Ru 8.11 -0.82 -7.61; Ti 5.61 5.01 8.25; Ru 2.25 3.60 10.33; Al -2.35 -2.50 10.62; Ti 7.53 -0.64 8.27; Ti -7.26 2.39 8.24; Al -2.37 -4.98 -9.80; Ru -9.80 1.31 -5.45; Al 3.72 1.43 10.59; Al -8.31 1.31 -7.57; Ru -6.80 -5.03 -7.59; Ru -0.85 -4.62 10.35; Ru 5.18 -2.97 -9.79; Al 6.62 5.51 -7.58; N 8.91 -1.75 7.07; Al -8.30 -2.92 -7.51; Al 3.81 -2.71 10.58; N -8.95 1.87 7.11; Ru 8.09 3.40 -7.60; Ru 5.37 -0.63 10.38; Al 6.67 -0.88 -9.74; Ru -6.83 1.33 -9.71; Ru -3.78 -4.64 10.37; Ti -8.28 -2.65 8.25; Al -5.40 1.68 10.63; Ru 5.22 3.54 10.33; Ru -6.80 -2.90 -9.60; Al -5.31 -5.01 -9.72; Al 6.62 3.36 -9.74; Al -5.32 -2.50 10.76; Ru 5.16 5.47 -9.74; Ti -7.34 -5.44 8.27; Ti -9.22 0.16 8.27; Ru -6.95 -0.49 10.51; Ru 8.12 1.25 -9.61; Al 6.77 1.41 10.75; Al -8.34 -0.81 -9.67; Al 6.83 -2.73 10.58; Ru -6.63 -4.66 10.43; Ru 8.40 -0.60 10.47; Al -8.31 1.61 10.68; Ru 8.10 3.54 10.45; Al 9.65 -0.84 -9.68; Ru -9.78 1.28 -9.70; Al 6.78 5.72 10.65; Al -8.22 -2.66 10.87"}, "run_times": ["relaxations with the learned potential PET-MAD, which propose the guest's sites, 3 runs (128 to 303 atoms): 149 to 346 s each on 16 vCPUs (AMD EPYC, Intel Xeon).", "r²SCAN relaxation, 2 runs (128 to 129 atoms): 155 to 159 s each on 8 vCPUs (AMD EPYC).", "r²SCAN single point, with a search for lower electronic states, in the DFT code, 5 runs (128 to 304 atoms): 33 to 296 s each on one H100.", "r²SCAN single point, with a search for lower electronic states, in the DFT code, 7 runs (129 to 304 atoms): 36 to 93 s each on one H200.", "PBEsol stresses of the perfect crystal, for its lattice, in the DFT code (2 atoms): 5 s on 16 vCPUs (AMD EPYC).", "PBEsol single point, with a search for lower electronic states, in the DFT code, 5 runs (128 to 304 atoms): 21 to 75 s each on one H200.", "RPBE stresses of the perfect crystal, for its lattice, in the DFT code (2 atoms): 5 s on 16 vCPUs (AMD EPYC).", "RPBE single point, with a search for lower electronic states, in the DFT code, 7 runs (128 to 304 atoms): 22 to 77 s each on one H200.", "r²SCAN relaxation, 4 runs (303 to 304 atoms): 19 to 25 s each on one H100.", "r²SCAN relaxation, 10 runs (303 to 304 atoms): 20 to 90 s each on one H200.", "PBEsol single point, with a search for lower electronic states, in the DFT code, 2 runs (303 to 304 atoms): 42 to 51 s each on one H100."]}